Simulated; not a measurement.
{"formula": "CePt2B", "space_group": "P6_222", "property": "surface energy and work function", "of": {"face": "(0 0 0 1)", "termination": "half a plane of B, with CePt2 at 1.33 Å beneath it as cut"}, "method": {"name": "r²SCAN on a slab", "program": "dft", "known_error": "In our r²SCAN tests on four faces of Fe and Ni, work functions were 0.25 to 1.0 eV too low, and Fe's mean surface energy matched measurement; other magnets' are untested."}, "notes": ["The slab was started in the crystal's magnetic order, and no other was tried at the face.", "Its f electrons can settle in other orbitals than the crystal's, which isn't checked directly. In our tests that moved a metal's surface energy by about 0.1 J/m², and made an oxide's far too high.", "The surface stress is rough: in our test on one face of a metal, it went from 0.8 to 1.9 N/m with the mesh and the thickness.", "The moments are sizes, for each element's outermost atoms, however deep those lie. Each is within a sphere whose radius is about 0.4 of its atom's shortest bond, so a change in that bond at the face changes the value by that alone.", "The cut leaves half of one plane on each side, and a face that ends in a whole plane can have very different values.", "The cut breaks 15.4 Ce–Pt (3.13 Å), 7.7 Ce–B (3.05 Å), 7.7 Ce–Ce (3.82 Å) and 7.7 Pt–B (2.12 Å) bonds per nm², for the two new faces together.", "The slab is bare and stoichiometric. A learned potential (PET-OMat) chose its cut and starting positions, from which r²SCAN relaxed it. A reconstruction may have been missed, and no other thickness was tried.", "The values leave out spin–orbit coupling.", "The remaining notes are on the crystal's structure and ground state.", "r²SCAN leaves the 4f electron of trivalent Ce at the Fermi level, which can make an insulator a metal. A partly filled 4f shell has several states in r²SCAN, and a calculation can end in one that is up to 0.1 eV per atom above the lowest.", "r²SCAN can give a metal moments that are too large, or that the real one lacks, and can choose the wrong order."], "caution": "Some of these results are doubtful; see the notes after them.", "values": {"surface_energy_J_per_m2": 1.45, "work_function_eV": 3.57, "tensile_surface_stress_averaged_over_directions_N_per_m": 0.2, "outer_atoms_move_out_from_slab_middle_A": {"B": -0.79}, "moment_within_spheres_of_topmost_atoms_μB": {"Ce": 1.0}, "their_moment_within_spheres_in_the_crystal_μB": {"Ce": 0.92}}, "structure": {"cell": {"a": 5.481, "c": 7.972}, "sites": [["Ce", "3c", 0.5, 0, 0], ["Pt", "6i", 0.1533, 0.3066, 0], ["B", "3d", 0.5, 0, 0.5]], "relaxed_in": "r²SCAN", "starting_structure": "a measured one from the Crystallography Open Database", "slab": {"atoms": 48, "thickness_A": 15.9, "surface_cell": {"a": 5.48, "b": 9.49, "gamma": 90.0}}}, "ground_state": {"method": "r²SCAN", "program": "dft", "energy_above_hull_meV_per_atom": 0, "magnetic_order": "ferromagnetic", "kind_of_order_is_decided_in_this_method": false}, "notes_on_the_results": {"notes": ["Those differ slightly, which adds to the error of any difference between the runs, and can by itself fail a check.", "Another cut of this face gives 1.54 J/m², as the mean of its two sides.", "The remaining notes are on the crystal's structure and ground state.", "The magnetic order is undecided, since the lowest states are too close to rank with confidence.", "The magnetic order is in doubt, since the runs that ranked the orders may have filled the orbitals differently.", "Spin–orbit coupling takes the ground state's density of states at the Fermi level from 0.36 to 0.04 per eV per atom."]}, "run_times": {"this_property": ["The learned potential PET-OMat, first guess at the structure, which DFT may not use (12 atoms): 8 s on 4 vCPUs (Intel Xeon).", "The learned potential PET-OMat, screening and relaxations of candidate slabs, 4 runs (at most 96 atoms): from 57 s (1 face) to 4.3 min (13 faces) on 16 vCPUs, summing to 9.1 min.", "r²SCAN relaxation in a fixed cell, 2 runs (36 atoms, spin-polarised, cell with vacuum): 5.5 min (28 k-points, 8 steps) and 6.5 min (35 k-points, 5 steps) on 16 vCPUs (AMD EPYC).", "r²SCAN single point, 3 runs (spin-polarised): from 11 s (12 atoms, 960 k-points) to 18 s (36 atoms, 60 k-points, cell with vacuum) on one H100 GPU, summing to 41 s.", "r²SCAN single point, 2 runs (spin-polarised): 36 s (12 atoms, 900 k-points) and 5.5 min (36 atoms, 70 k-points, cell with vacuum) on 16 vCPUs (AMD EPYC).", "r²SCAN single point (12 atoms, 980 k-points, spin-polarised): 10 min on 4 vCPUs (Intel Xeon 6975P-C).", "r²SCAN relaxation in a fixed cell, with its SCF unconverged, 5 runs (spin-polarised, cell with vacuum): from 29 min (36 atoms, 35 k-points) to 3.4 h (72 atoms, 20 k-points) on 16 vCPUs, summing to 8.8 h.", "r²SCAN relaxation in a fixed cell, with its SCF unconverged (72 atoms, 14 k-points, spin-polarised, cell with vacuum): 7.1 min on one H100 GPU.", "r²SCAN relaxation in a fixed cell, out of memory, 2 runs (72 atoms, spin-polarised, cell with vacuum): 2 s (20 k-points) and 3 s (14 k-points) on 32 vCPUs (AMD EPYC).", "r²SCAN relaxation in a fixed cell (24 atoms, 49 k-points, spin-polarised, cell with vacuum, 5 steps): 14 min on 16 vCPUs (AMD EPYC).", "r²SCAN relaxation in a fixed cell (48 atoms, 28 k-points, spin-polarised, cell with vacuum, 5 steps): 12 min on one H100 GPU.", "r²SCAN relaxation in a fixed cell (36 atoms, 35 k-points, spin-polarised, cell with vacuum, 5 steps): 2.8 h on 32 vCPUs (Intel Xeon).", "r²SCAN single point, with its SCF unconverged, 2 runs (spin-polarised, cell with vacuum): 23 min (24 atoms, 100 k-points) and 1.7 h (36 atoms, 70 k-points) on 16 vCPUs (AMD EPYC).", "r²SCAN single point, 2 runs (spin-polarised, cell with vacuum): 42 min (24 atoms, 100 k-points) and 2.3 h (36 atoms, 70 k-points) on 32 vCPUs (Intel Xeon).", "r²SCAN single point (48 atoms, 60 k-points, spin-polarised, cell with vacuum): 8.0 min on one H100 GPU.", "Together these used 371 vCPU-hours and 28 min of an H100.", "These runs were for 7 cuts of its faces together."]}}